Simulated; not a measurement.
{"formula": "MgCuIn4", "space_group": "I4/mcm", "property": "orbital make-up of the electronic states", "method": {"name": "r²SCAN, with Löwdin's projections of the states", "program": "our DFT code", "known_error": "In our tests on 61 crystals, our DFT code and VASP agreed within 0.05 eV on a centre and 1 point on a share nine times in ten, but another choice of orbitals often changes a share by 10 to 60% of itself, and typically moves a centre by 0.1 eV, or by 0.3 for an early metal's d and 0.7 for a metal's p."}, "notes": ["Our DFT code projects the states on free atoms' orbitals, made orthogonal by Löwdin's method, and our own script averages over energy, so counts and shares are approximate.", "A shell's centre is the mean energy of the middle 80% of its filled states, over all its element's atoms, and its marks are the means around their 10% and 90% points. Its count includes its share of the bonds, so a formally empty shell has one too.", "Energies are from the Fermi level, and states are counted down to −12 eV, or −17 for In 5s and In 5p. A shell may have gaps between its marks, so its centre is a mean and needn't be a level. Weight in a distant band can pull a mark far out, and the centre too.", "Densities of states are of both spins, and are converged to about 5%, except beside narrow peaks and in dips. Those at the Fermi level are averaged over about 0.1 eV, so beside a steep edge they take in its tail.", "The rest of the states lies in shells that aren't named, such as most elements' outer s, or in no orbital, as between the atoms. Most metals' empty p shells aren't projected on, so their neighbours' counts and shares take in part of that weight.", "These states are calculated without spin–orbit coupling, which would split In 5p."], "values": {"filled_shells": {"Cu 3d": {"electrons_per_atom": 9.7, "centre_eV": -3.45, "lower_mark_eV": -4.1, "upper_mark_eV": -2.7}, "In 5s": {"electrons_per_atom": 1.3, "centre_eV": -5.12, "lower_mark_eV": -8.7, "upper_mark_eV": -1.2}, "In 5p": {"electrons_per_atom": 2.2, "centre_eV": -3.3, "lower_mark_eV": -7.5, "upper_mark_eV": -0.6}}, "states_at_the_fermi_level_per_eV_per_atom": 0.32, "mean_states_per_eV_per_atom_in_ranges_from_the_fermi_level": {"−1.5 to 0 eV": 0.4, "−0.3 to 0 eV": 0.34, "0 to 0.3 eV": 0.26, "0 to 1.5 eV": 0.35}, "shares_at_the_fermi_level_percent": {"In 5p": 65, "In 5s": 21, "Cu 3d": 3, "the rest": 11}, "states_at_the_fermi_level_per_eV_per_atom_of_its_element": {"Cu 3d": 0.065, "In 5s": 0.099, "In 5p": 0.31}}, "structure": {"cell": {"a": 6.86, "c": 11.276}, "sites": [["Mg", "4c", 0, 0, 0], ["Cu", "4a", 0, 0, 0.25], ["In", "16l", 0.1569, 0.6569, 0.1406]], "relaxed_in": "r²SCAN", "starting_structure": "a calculated one from the Alexandria database"}, "ground_state": {"method": "r²SCAN", "program": "our DFT code", "energy_above_hull_meV_per_atom": 40, "magnetic_order": "none"}, "notes_on_the_results": {"notes": ["Within 1.5 eV of the Fermi level the density of states, per eV and atom and averaged over about 0.1 eV, is highest (0.48) at +1.20 eV. Within 1.5 eV of the Fermi level it is lowest (0.24) at +0.20 eV."]}, "run_times": {"this_property": ["Our DFT code, r²SCAN single point with density of states (12 atoms, 7×7×7 k-mesh, 12×12×12 k-mesh for the density of states): 29 s on 16 vCPUs (AMD EPYC)."]}}